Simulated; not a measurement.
{"material": "amorphous La₃₉Si₃₆Al₂₅ oxide", "family": "silicate glasses and oxynitrides", "design": {"base": "Si", "second": "Al", "second_percent": 25, "third": "La", "third_percent": 39, "fourth": null, "fourth_percent": 0, "nitrogen": 0}, "nominal_atomic_percent": {"Al": 9.33, "La": 14.55, "O": 62.69, "Si": 13.43}, "method": "One cell of this glass, which learned potentials quenched from the melt and DFT then relaxed. One cell's values scatter about the glass's. Springs kept the hot anions from pairing. So fast a quench leaves more disorder than a real glass has, and the composition may really crystallise or unmix. VASP then calculated the cells in r²SCAN+rVV10 at one k-point, without spin. A learned potential proposes how the ions follow a strain or a field, and directions in which it slides are pinned. That can leave one cell's modulus a fifth too high. The moduli are Voigt's averages, an upper bound. Neighbours are counted within 1.32 times the cation's usual distance to its three nearest anions, and their means are over the cations. The mean bond length averages each kind of bond's median. The formation energy is from the elements' crystals and molecules, with no correction. The electrons' responses are plain r²SCAN's. The spectrum is of independent electrons on a finer mesh, with the empty bands raised by HSE06's shift. Tauc's line is fitted where α is 30,000 to 200,000 per cm, and no gap is given where it ends well below the cells' lowest transitions. The index is at 633 nm, from ε∞ in a finite field, with that spectrum's dispersion.", "check_against_measurements": {"summary": "Against measurements on dense films and bulk glasses of oxides and oxynitrides, this method's mean error, and its root-mean-square error in a change, were: density 1% low and 5% (45 cases); Young's modulus 18% low and 21% (29 cases); index 1% high and 3% (34 cases); dielectric constant κ 3% low and 37% (76 cases); Tauc gap 13% low and 23% (31 cases, and 1 with no value). Over amorphous materials of all sorts, they were 1% high and 2% for 50 bond lengths, and 1% high and 13% for 53 coordination numbers. No formation energy or thermal conductivity was compared.", "properties": {"density": {"bar": "met", "least_change_taken_as_resolved": "12%"}, "Young's modulus": {"bar": "missed, with an error in a change of 21% (23% among films), against a bar of 11% and 64% for predicting no change", "least_change_taken_as_resolved": "26%"}, "refractive index": {"bar": "missed, with an error in a change of 4.1% among films, against a bar of 3.5% and 19% for predicting no change", "least_change_taken_as_resolved": "7%"}, "dielectric constant κ": {"bar": "missed, with an error in a change of 37% (45% among films), against a bar of 15% and 90% for predicting no change", "least_change_taken_as_resolved": "57%"}, "Tauc gap": {"bar": "missed, with an error in a change of 23%, against a bar of 9% and 39% for predicting no change", "least_change_taken_as_resolved": "26%"}, "mean bond length": {"bar": "missed, with an error in a change of 2.7% among films, against a bar of 2% and 22% for predicting no change", "least_change_taken_as_resolved": "4%"}, "mean coordination number": {"bar": "missed, with an error in a change of 13% (15% among films), against a bar of 10% and 69% for predicting no change", "least_change_taken_as_resolved": "17%"}}}, "atoms_in_the_cell": {"Al": 9, "La": 15, "O": 64, "Si": 14}, "density_g_per_cm3": 4.234, "youngs_modulus_gpa": 89.982, "mean_coordination": 5.289, "mean_bond_length_angstrom": 2.122, "formation_energy_ev_per_atom": -3.394, "bulk_modulus_gpa": 80.294, "shear_modulus_gpa": 34.26, "failures": [], "structure_from_the_learned_potential": {"cubic_cell_side_angstrom": 11.393, "positions_angstrom": {"Al": [[4.118, 0.778, 6.312], [9.237, 3.457, 2.482], [5.084, 8.257, 0.366], [10.588, 8.42, 0.893], [0.642, 10.239, 5.001], [11.065, 4.279, 4.439], [3.943, 2.824, 3.969], [9.246, 6.491, 2.773], [8.928, 1.252, 9.286]], "La": [[10.574, 9.85, 7.997], [5.226, 0.239, 9.304], [5.54, 7.216, 8.495], [8.039, 5.797, 11.346], [6.355, 10.076, 6.008], [5.437, 3.606, 6.806], [8.897, 9.986, 3.344], [9.334, 4.63, 7.626], [7.959, 9.636, 10.563], [1.998, 6.232, 6.945], [4.01, 3.372, 11.374], [2.402, 7.833, 2.489], [11.39, 4.064, 10.937], [9.191, 1.745, 5.605], [0.65, 1.182, 2.548]], "O": [[7.466, 0.366, 9.858], [2.024, 10.203, 3.899], [3.041, 6.744, 4.65], [7.527, 6.703, 2.38], [5.103, 7.767, 2.034], [0.913, 0.003, 9.152], [6.909, 7.689, 6.628], [10.48, 3.628, 5.948], [3.761, 2.307, 5.691], [3.164, 0.309, 7.729], [5.716, 6.7, 4.308], [6.923, 5.071, 8.87], [6.608, 0.256, 1.942], [10.056, 5.933, 9.847], [9.423, 0.709, 7.665], [4.211, 10.911, 5.068], [2.087, 3.01, 9.905], [0.219, 7.537, 8.209], [5.712, 0.769, 6.996], [9.95, 10.976, 10.036], [0.43, 4.447, 8.431], [7.744, 3.382, 6.461], [2.822, 1.261, 3.503], [3.731, 5.517, 10.646], [4.559, 4.421, 4.649], [1.225, 2.096, 7.537], [7.856, 2.492, 2.858], [8.77, 9.499, 6.166], [0.501, 8.78, 1.942], [4.581, 6.059, 6.612], [0.919, 11.007, 6.587], [5.393, 1.908, 3.569], [3.125, 7.297, 8.805], [3.486, 3.67, 2.408], [9.496, 6.979, 6.421], [3.366, 7.986, 11.374], [0.119, 6.015, 5.113], [0.145, 8.637, 5.576], [9.914, 6.806, 1.208], [2.899, 4.21, 7.624], [1.795, 5.742, 1.901], [9.734, 7.71, 3.926], [9.172, 9.478, 1.156], [8.245, 2.95, 9.342], [9.386, 4.008, 0.847], [10.785, 11.168, 4.214], [9.622, 4.938, 3.457], [1.328, 3.924, 3.884], [7.503, 0.379, 4.364], [4.13, 10.629, 2.368], [10.765, 8.422, 10.513], [4.571, 1.004, 0.308], [1.228, 3.227, 1.339], [10.467, 2.602, 3.42], [6.836, 8.954, 3.715], [5.527, 9.989, 0.231], [5.761, 9.581, 8.336], [10.551, 1.943, 10.021], [6.484, 3.986, 11.221], [6.403, 7.599, 10.807], [5.476, 2.776, 9.171], [8.659, 8.393, 8.523], [0.483, 0.406, 0.422], [1.201, 6.5, 10.473]], "Si": [[3.352, 11.145, 3.708], [8.401, 8.103, 6.944], [5.178, 11.247, 1.239], [1.573, 0.559, 7.747], [10.618, 7.335, 5.237], [4.438, 5.996, 4.977], [1.946, 4.241, 2.423], [11.223, 7.086, 9.702], [6.782, 3.614, 9.669], [6.811, 1.333, 3.2], [1.71, 3.43, 8.374], [6.317, 7.554, 3.101], [2.837, 6.808, 10.33], [11.258, 0.516, 10.372]]}}, "structure_relaxed_by_dft": {"cubic_cell_side_angstrom": 11.365, "positions_angstrom": {"Al": [[4.102, 0.778, 6.297], [9.221, 3.45, 2.486], [5.068, 8.231, 0.374], [10.554, 8.411, 0.863], [0.627, 10.209, 4.991], [11.052, 4.26, 4.433], [3.916, 2.821, 3.959], [9.249, 6.476, 2.748], [8.906, 1.249, 9.272]], "La": [[10.559, 9.804, 7.985], [5.203, 0.249, 9.282], [5.525, 7.196, 8.483], [8.017, 5.784, 11.318], [6.356, 10.067, 6.02], [5.419, 3.595, 6.773], [8.869, 9.952, 3.319], [9.311, 4.606, 7.605], [7.911, 9.619, 10.505], [1.994, 6.213, 6.92], [4.006, 3.374, 11.35], [2.373, 7.83, 2.474], [0.004, 4.073, 10.929], [9.187, 1.724, 5.598], [0.646, 1.16, 2.542]], "O": [[7.431, 0.391, 9.844], [2.007, 10.188, 3.887], [3.061, 6.788, 4.626], [7.532, 6.709, 2.355], [5.088, 7.745, 2.041], [0.907, 0.002, 9.134], [6.872, 7.662, 6.602], [10.472, 3.613, 5.947], [3.722, 2.299, 5.678], [3.16, 0.297, 7.718], [5.75, 6.626, 4.29], [6.901, 5.065, 8.839], [6.587, 0.262, 1.939], [10.017, 5.916, 9.818], [9.391, 0.698, 7.647], [4.201, 10.88, 5.058], [2.09, 2.995, 9.891], [0.21, 7.501, 8.161], [5.697, 0.784, 6.978], [9.909, 10.956, 10.005], [0.439, 4.452, 8.417], [7.723, 3.358, 6.447], [2.83, 1.264, 3.47], [3.73, 5.515, 10.598], [4.499, 4.415, 4.644], [1.226, 2.095, 7.518], [7.853, 2.474, 2.857], [8.754, 9.466, 6.156], [0.472, 8.777, 1.94], [4.575, 6.054, 6.596], [0.911, 10.981, 6.568], [5.387, 1.919, 3.597], [3.113, 7.306, 8.773], [3.493, 3.676, 2.39], [9.46, 6.941, 6.395], [3.35, 7.976, 11.353], [0.131, 5.994, 5.107], [0.147, 8.614, 5.579], [9.922, 6.781, 1.181], [2.908, 4.205, 7.612], [1.773, 5.731, 1.878], [9.726, 7.693, 3.907], [9.11, 9.43, 1.131], [8.234, 2.95, 9.321], [9.37, 3.999, 0.851], [10.734, 11.136, 4.216], [9.614, 4.932, 3.452], [1.352, 3.926, 3.891], [7.486, 0.367, 4.362], [4.125, 10.586, 2.362], [10.73, 8.416, 10.456], [4.543, 1.002, 0.306], [1.23, 3.208, 1.341], [10.461, 2.607, 3.425], [6.807, 8.935, 3.731], [5.514, 9.959, 0.223], [5.793, 9.566, 8.359], [10.529, 1.948, 10.004], [6.471, 3.975, 11.196], [6.382, 7.563, 10.786], [5.457, 2.767, 9.145], [8.626, 8.336, 8.509], [0.469, 0.381, 0.433], [1.192, 6.491, 10.441]], "Si": [[3.345, 11.114, 3.696], [8.369, 8.067, 6.924], [5.163, 11.213, 1.231], [1.567, 0.555, 7.731], [10.595, 7.313, 5.227], [4.436, 5.994, 4.96], [1.948, 4.235, 2.417], [11.187, 7.066, 9.662], [6.767, 3.604, 9.641], [6.793, 1.33, 3.203], [1.714, 3.426, 8.361], [6.311, 7.53, 3.1], [2.825, 6.805, 10.298], [11.226, 0.512, 10.352]]}}, "run_times": ["melt and quench on the learned potential PET-MAD-S 1.6 (with VASP's single points, to correct its pressure), 6 runs (99 to 102 atoms): 5,233 to 5,837 s each on 4 vCPUs (AMD EPYC).", "r²SCAN+rVV10 relaxation in VASP, 6 runs (99 to 102 atoms): 465 to 1,123 s each on 16 vCPUs (AMD EPYC).", "r²SCAN response to a field in VASP, 4 runs (99 to 102 atoms): 1,691 to 3,427 s each on 16 vCPUs (AMD EPYC).", "r²SCAN+rVV10 force constants in VASP, 4 runs (99 to 102 atoms): 797 to 1,221 s each on 16 vCPUs (AMD EPYC).", "r²SCAN+rVV10 elastic constants in VASP, 6 runs (99 to 102 atoms): 1,024 to 1,577 s each on 16 vCPUs (AMD EPYC).", "HSE06 levels in VASP, 4 runs (99 to 102 atoms): 197 to 473 s each on 16 vCPUs (AMD EPYC, Intel Xeon).", "r²SCAN optical spectrum in VASP, 4 runs (99 to 102 atoms): 640 to 1,226 s each on 16 vCPUs (AMD EPYC, Intel Xeon).", "r²SCAN response to a field in VASP (again, by damped steps, as the Born charges had missed their sum rule) (102 atoms): 1,963 s on 16 vCPUs (AMD EPYC)."]}